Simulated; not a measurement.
{"formula": "RbTlAu2S2", "space_group": "Amm2", "property": "refractive index and optical absorption", "method": {"name": "r²SCAN+rVV10 by independent particles, moved to HSE06's gap, without excitons, local fields, phonons or spin–orbit coupling", "program": "dft", "known_error": "In our tests on 54 crystals with direct gaps over 1.2 eV, it missed the refractive index measured below the gap by 3% on average, while Abbe numbers were about a quarter too high, and absorption near the edge was often only half the measured."}, "notes": ["If p, d or f levels of Tl and Au form a band edge, spin–orbit coupling mixes them, which can brighten a weak or forbidden transition, though not one that parity forbids, and can shrink the spread between polarisations.", "The onsets share the error of HSE06's gap. In our tests on 56 compounds of Tl, Pb or Bi, HSE06 without spin–orbit coupling missed the measured gap by 0.5 eV on average, and was usually too wide.", "Coordinates of k are in the reciprocal axes of the conventional cell.", "The remaining notes are on the crystal's structure and ground state.", "The gap in r²SCAN+rVV10 is typically 20 to 30% too narrow, by our tests.", "With spin–orbit coupling a gap in r²SCAN+rVV10 is usually too narrow, so it needn't be nearer the real one than the gap without."], "caution": "Some of these results are doubtful; see the notes after them.", "structure": {"cell": {"a": 6.385, "b": 6.419, "c": 8.065}, "sites": [["Rb", "2a", 0, 0, 0], ["Tl", "2b", 0.5, 0, 0.2778], ["Au", "4c", 0.2533, 0, 0.6129], ["S", "2a", 0, 0, 0.4067], ["S", "2b", 0.5, 0, 0.825]], "relaxed_in": "r²SCAN+rVV10", "starting_structure": "a calculated one from the Open Quantum Materials Database"}, "values": {"refractive_index_at_long_wavelengths": 2.53, "electronic_permittivity": 6.39, "refractive_index_at_589_nm": 2.79, "refractive_index_at_589_nm_by_polarisation": {"along a": 2.96, "along b": 2.63, "along c": 2.78}, "birefringence_at_long_wavelengths": 0.319, "birefringence_at_589_nm": 0.332, "abbe_number": null, "onset_of_direct_absorption_at_1_per_μm_eV": 2.08, "onset_above_band_gap_eV": 0.19, "onset_of_direct_absorption_at_10_per_μm_eV": 3.21, "direct_absorption_at_589_nm_per_μm": 1.1, "efficiency_of_an_ideal_solar_cell_0.5_μm_thick_by_direct_absorption_percent": 19.1}, "ground_state": {"method": "r²SCAN+rVV10", "program": "dft", "energy_above_hull_meV_per_atom": 19, "magnetic_order": "none"}, "notes_on_the_results": {"notes": ["Every transition is moved up by 0.48 eV, which makes the least direct gap 1.89 eV, as in HSE06. That is also its band gap.", "The transition across r²SCAN+rVV10's least direct gap, at the zone-boundary point k = (0, 0.5, 0.5), is weak: its Kane energy 2|p|²/m is 0.20 eV, as a mean over polarisations (0.00 along a, 0.35 along b and 0.27 along c). The first transition at that point whose mean Kane energy is 1 eV or more lies 1.08 eV higher.", "Some polarisation reaches 1 per μm at 1.95 eV, and at 2.59 eV all of them do, a spread of 0.64 eV. By axis, it is first reached at 2.59 eV along a, 1.95 eV along b and 2.22 eV along c.", "Up to 9 eV, the mean ε₂, smoothed by 0.1 eV, has peaks of 11 at 4.3 eV and 7.5 at 5.6 eV.", "Light of 589 nm lies above the direct gap, so the index there is the real part of a complex one, which we haven't tested and which can change fast with the wavelength. The mean index rises by 0.1861 from 656 to 486 nm, for an Abbe number of 9.6, which doesn't count, since the crystal absorbs at or near those wavelengths.", "Sunlight (AM1.5G) offers 17.2 mA/cm² above the band gap of 1.89 eV, of which a film 500 nm thick on a mirror, with no reflection at its front, absorbs 13.1. With only the radiative loss of a perfect absorber with that gap, a film's efficiency would be 19.1%.", "Spin–orbit coupling, which is left out, narrows the least direct gap by 0.19 eV, and may move the onsets by as much. The absorption at 589 nm could then be much stronger."]}, "run_times": {"this_property": ["HSE06 single point with band energies (6 atoms, 108 k-points, bands at 1 k-point): 19 s on 16 vCPUs (Intel Xeon).", "r²SCAN+rVV10 single point with independent-particle optics (6 atoms, 108 k-points, 67 bands, k·p interpolation between the k-points): 26 s on 4 vCPUs (AMD EPYC).", "r²SCAN+rVV10 single point with independent-particle optics (6 atoms, 108 k-points, 1 k-point for the optics, 10 empty bands): 13 s on 4 vCPUs (AMD EPYC).", "Together these used 7.7 vCPU-minutes."]}}